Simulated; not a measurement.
{"formula": "La2Cu4ZnSn", "space_group": "P-3m1", "property": "electric field gradients and quadrupole couplings", "method": {"name": "r²SCAN", "program": "dft", "known_error": "In our tests on 74 crystals, 83 quadrupole couplings of various elements lay typically 10% from the measured ones, and within 25% four times in five, though small ones can be far off."}, "notes": ["The gradients are for atoms at rest. Vzz is the tensor's principal value of largest size. A coupling is the size of eQVzz/h, for the isotope's tabulated quadrupole moment Q (Stone, IAEA, INDC(NDS)-0833, 2021). A site's number counts its element's sites in the structure's order.", "Spin–orbit coupling is left out, which can move the gradients at and beside Sn. In our tests it moved some heavy elements' by next to nothing, and Bi's in Bi₂Se₃ by over half."], "caution": "Some of these results are doubtful; see the notes after them.", "values": {"sites": {"La": {"Vzz_1e21_V_per_m2": -1.14, "asymmetry": 0.0, "isotope": "139La", "quadrupole_coupling_size_MHz": 5.68, "highest_NQR_line_MHz": 1.22}, "Cu1": {"Vzz_1e21_V_per_m2": 1.72, "asymmetry": 0.0, "Vzz_axis": "along c", "isotope": "63Cu", "quadrupole_coupling_size_MHz": 9.16, "highest_NQR_line_MHz": 4.58}, "Cu2": {"Vzz_1e21_V_per_m2": 6.58, "asymmetry": 0.0, "Vzz_axis": "along c (towards a neighbouring La)", "isotope": "63Cu", "quadrupole_coupling_size_MHz": 35.0, "highest_NQR_line_MHz": 17.5}, "Zn": {"Vzz_1e21_V_per_m2": 10.6, "asymmetry": 0.0, "isotope": "67Zn", "quadrupole_coupling_size_MHz": 31.3, "highest_NQR_line_MHz": 9.38}, "Sn": {"Vzz_1e21_V_per_m2": -2.99, "asymmetry": 0.0}}}, "structure": {"cell": {"a": 4.398, "c": 9.607}, "sites": [["La", "2d", "1/3", "2/3", 0.2459], ["Cu", "2d", "1/3", "2/3", 0.5753], ["Cu", "2d", "1/3", "2/3", 0.9494], ["Zn", "1a", 0, 0, 0], ["Sn", "1b", 0, 0, 0.5]], "relaxed_in": "r²SCAN", "starting_structure": "a calculated one from the Open Quantum Materials Database"}, "ground_state": {"method": "r²SCAN", "program": "dft", "energy_above_hull_meV_per_atom": 95, "magnetic_order": "none"}, "notes_on_the_results": {"notes": ["At Cu1, a coarser mesh of k-points changes the gradient by 6%.", "By Löwdin's projections, Cu1's d orbitals hold 9.73 electrons, and dxy + dx²−y² − (dxz + dyz)/2 − dz² is −0.02, with z along the axis of Vzz; Cu2's d orbitals hold 9.74 electrons, and dxy + dx²−y² − (dxz + dyz)/2 − dz² is +0.02, with z along the axis of Vzz. These counts move charge from anions to cations, so they compare only between sites with like neighbours, and to about 0.03 electron. A positive imbalance makes Vzz more positive, but uneven p orbitals, which aren't counted, often outweigh it.", "At La, Zn and Sn, a coarser mesh of k-points may change the gradient by up to a quarter, or by 0.04 × 10²¹ V/m² where it is small."]}, "run_times": {"this_property": ["r²SCAN single point with electric field gradients, 2 runs (8 atoms): 16 s (1,575 k-points) and 29 s (3,087 k-points) on 16 vCPUs (AMD EPYC).", "r²SCAN single point (8 atoms, 605 k-points): 29 s on 4 vCPUs (AMD EPYC).", "Together these used 14 vCPU-minutes."]}}